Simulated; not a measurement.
{"formula": "CdSe", "space_group": "P6_3mc", "property": "band gap's change with temperature", "method": {"name": "the non-adiabatic theory of Allen, Heine and Cardona, with r²SCAN's electrons and harmonic phonons from displaced atoms in a supercell, and a learned potential's thermal expansion", "program": "VASP 6.6.1, with our DFT code for the Born charges, the electronic permittivity and the expansion's effect on the gap; UPET 0.3.1 for the learned potentials; phonopy 4.13.0 to test the phonons; and our own scripts for the force constants, the longest polar waves, Fröhlich's estimate and the expansion", "known_error": "In our tests on tetrahedral group IV, III–V and II–VI semiconductors, 12 slopes near 300 K were typically 12% off measurement, mostly too gentle, and 15 zero-point shifts 40% off (most against the values in Miglio et al., arXiv:2011.12765), mostly too large in size, but other crystals may err far more: in LiH the method missed nearly all of the gap's measured fall from 0 to 300 K."}, "notes": ["Each shift, and each change of the cell, is from the static crystal, whose atoms are at rest. A band edge's shift is positive upward in energy. The edges' wave vectors are the ground state's, and a real or warm crystal may order its valleys otherwise. Excitons, spin–orbit coupling and the phonons' anharmonicity are left out.", "The thermal expansion is by the quasi-harmonic approximation to first order, in the learned potential PET-OMAD, on a structure that the potential relaxed and DFT didn't. Its strains are put on the cell that is given, and DFT gives their effect on the gap.", "Such potentials' expansions are typically 10 to 20% off measurement, and sometimes far more, and they often err on which axis expands more.", "The phonons were calculated in one supercell, of 72 atoms and with one wave vector for its electrons, and interpolated to a mesh of 26×26×16, with a correction for longer polar waves.", "A broadening of the levels by 20 meV leaves the polar phonons' part of the slope unsure by about 20%, and usually too steep.", "The interpolation has the atoms' dipoles but not their quadrupoles, which overstates the piezoelectric coupling to sound, and can steepen the gap's fall by a few hundredths of a meV/K.", "The vibrations are calculated without rVV10, in the cell that was relaxed with it.", "Fröhlich's binding, αħω, is what the field of the polar phonons alone would give a carrier at its band edge, and is only for comparison. Its mass is the square of the mean of √m over directions and over the edge's bands, a polar phonon's energy from the edge.", "The gap at 300 K is the ground state's gap plus the shift, so it has that gap's error."], "caution": "The crystal's structure or ground state is in some doubt; see the notes after the results.", "values": {"slope_at_300_K_meV_per_K": -0.4, "zero_point_shift_meV": -58, "shift_at_300_K_meV": -153, "change_from_0_to_300_K_meV": -95, "band_gap_at_300_K_in_r²SCAN+rVV10_eV": 0.94, "by_vibrations_at_a_fixed_lattice": {"slope_at_300_K_meV_per_K": -0.36, "zero_point_shift_meV": -50, "shift_at_300_K_meV": -138}, "by_thermal_expansion": {"slope_at_300_K_meV_per_K": -0.04, "zero_point_shift_meV": -8, "shift_at_300_K_meV": -14}, "valence_edge_at_a_fixed_lattice": {"at": "Γ", "slope_at_300_K_meV_per_K": 0.21, "zero_point_shift_meV": 32, "shift_at_300_K_meV": 82}, "conduction_edge_at_a_fixed_lattice": {"at": "Γ", "slope_at_300_K_meV_per_K": -0.15, "zero_point_shift_meV": -18, "shift_at_300_K_meV": -56}, "frohlich_coupling": {"hole": 1.1, "electron": 0.39}, "frohlich_binding_meV": {"hole": 27, "electron": 10}, "frohlich_mass_m_e": {"hole": 0.75, "electron": 0.1}, "mean_electronic_permittivity": 6.4, "mean_static_permittivity": 9.6, "mean_polar_phonon_meV": 26, "mean_phonon_meV": 15, "rms_displacement_along_one_axis_pm": {"Se": {"0 K": 4.6, "300 K": 13.4}, "Cd": {"0 K": 4.8, "300 K": 15.2}}, "volume_change_in_a_learned_potential_percent": {"0 K": 0.34, "300 K": 0.53}, "axes_change_at_300_K_in_a_learned_potential_percent": {"a": 0.15, "c": 0.23}}, "measured": ["The measured band gap is 1.74 eV, at room temperature, by excitonic photoluminescence, on a crystal grown by the Bridgman method, taken here to be of the form with space group P6_3mc (Strzałkowski et al., Materials, 2023).", "A measured gap includes the effects of vibrations and of spin–orbit coupling, which usually narrow it, and an optical one is lower again by the exciton's binding. Where the gap is indirect, a value that isn't said to be direct or indirect may be the lowest direct gap.", "Measured: band gap 1.7 eV (hexagonal).", "Measured: band gap 1.7 eV (bulk).", "Measured: band gap 1.73 eV (wurtzite, at Γ).", "Measured: electronic permittivity 6.1.", "Measured: electronic permittivity 6.1 (wurtzite, directional average).", "Measured: electronic permittivity 6.2.", "Measured: static permittivity 10.6 (hexagonal, 298 K).", "Measured: static permittivity 10.6 (wurtzite, 300 K).", "Measured: static permittivity 10.2 (300 K, for longitudinal acoustic mode)."], "structure": {"cell": {"a": 4.317, "c": 7.041}, "sites": [["Cd", "2b", "1/3", "2/3", 0], ["Se", "2b", "1/3", "2/3", 0.3759]], "relaxed_in": "r²SCAN+rVV10", "starting_structure": "a measured one from the Crystallography Open Database"}, "ground_state": {"method": "r²SCAN+rVV10", "program": "our DFT code", "energy_above_hull_meV_per_atom": 0, "band_gap_eV": 1.09, "magnetic_order": "none"}, "notes_on_the_results": {"notes": ["A second learned potential, PET-MAD, gives its own expansion, likewise of a structure that it relaxed, which moves the gap by −8 meV at 0 K and −16 meV at 300 K, with a slope of −0.045 meV/K.", "Halving that mesh moves the shifts at 0 and 300 K by 11 and 2 meV, and the slope by 0.03 meV/K.", "In VASP's runs for the vibrations, the gap between the wave vectors of the ground state's edges is 1.12 eV before any shift.", "The remaining notes are on the crystal's structure and ground state.", "At its size, the gap in r²SCAN+rVV10 is typically 20 to 40% too narrow, by our tests, and can be under half the real one."]}, "run_times": {"this_property": ["Our DFT code, r²SCAN single point (4 atoms, 245 k-points): 4 s on 4 vCPUs (Intel Xeon).", "Our DFT code, r²SCAN DFPT permittivity and Born charges with their ground state (4 atoms, 245 k-points, 1,568-point k-mesh for the field's response in a reduced basis): 3.5 min on 4 vCPUs (Intel Xeon).", "The learned potential PET-OMAD, relaxation, and quasi-harmonic phonons in supercells (4-atom unit cell): 99 s on 4 vCPUs (AMD EPYC).", "Our DFT code, r²SCAN+rVV10 single point, 7 runs (4 atoms, 486 k-points): 10 to 21 s each on 4 vCPUs (Intel Xeon), summing to 2.2 min.", "Our DFT code, r²SCAN+rVV10 single point with band energies, 7 runs (4 atoms, 108 k-points, bands at 39 k-points): 11 to 12 s each on 4 vCPUs (Intel Xeon), summing to 78 s.", "The learned potential PET-MAD, relaxation, and quasi-harmonic phonons in supercells (4-atom unit cell): 2.4 min on 4 vCPUs (AMD EPYC)."]}}